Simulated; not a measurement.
{"formula": "SnO2", "space_group": "P4_2/mnm", "property": "point defect", "of": {"defect": "Sb on Sn's site"}, "method": {"name": "r²SCAN supercell at one k-point, searched from several starting structures in PBEsol, relaxed in VASP, given its energies by single points in our DFT code, corrected for its size, and set against HSE06's band edges, with VASP's changes of energy in a larger supercell of 144 atoms", "program": "VASP 6.6.1 for the supercells' structures, with our DFT code for their energies, our DFT code for the band edges and the permittivity, and pydefect 0.10.1 for the correction", "known_error": "Twenty donors' levels were 0.15 eV from measured ones on average, but the seven deeper than 0.1 eV were 0.4 off and the worst 1.4; formation energies were 0.5 eV off for Schottky and Frenkel pairs, nearly all in halides, and a like calculation of neutral oxygen vacancies was 0.8 eV off; those tests had no larger supercell. All those tests but the oxygen vacancies' had VASP's energies for the supercells, and not our DFT code's. The cells weren't relaxed again in our DFT code, which would usually change the energies only slightly."}, "notes": ["Charges from +1 to −1 were calculated, in a supercell of 72 atoms whose images lie 9.5 Å apart. There, at one mean-value k-point, away from Γ, VASP relaxed eight defect structures with PBEsol, and then, with r²SCAN, the best at each charge that the defect held. A relaxation stops, often at its first step in the second functional, once it is predicted to gain under 4 meV more in the first or 8 meV in the second, and that gain is counted. One that runs out of steps may have up to 50 meV left. The size correction (after Kumagai and Oba) uses a static permittivity of 9.6 to 11.9 by axis.", "The remaining notes are on the crystal's structure and ground state.", "The gap of an oxide of Zn, Cd, In or tetravalent Sn in r²SCAN is often half the real one."], "caution": "Some of these results are doubtful; see the notes after them.", "structure": {"cell": {"a": 4.76, "c": 3.201}, "sites": [["Sn", "2a", 0, 0, 0], ["O", "4f", 0.3059, 0.3059, 0]], "relaxed_in": "r²SCAN", "starting_structure": "a measured one from the Crystallography Open Database"}, "values": {"host_band_gap_eV": 2.84, "stable_charges": [1, 0], "further_charges_may_be_stable": true, "transition_levels": [{"charges": "+1/0", "above_valence_band_eV": 2.81, "below_conduction_band_eV": 0.02, "kind": "shallow donor"}], "formation_energy_with_fermi_level_at_valence_band_top_eV": {"+1": -2.76, "0": 0.05}, "formation_energy_with_fermi_level_in_mid_gap_eV": -1.34, "growth_for_these_energies": {"favours_the_defect": "most", "chemical_potentials_from_elements_at_0_K_eV": {"Sb": -0.57, "Sn": -1.68}, "in_equilibrium_with": ["solid SbO₂ from the Materials Project"]}}, "measured": ["Measured on SnO2 (P42/mnm): defect level below the conduction band 35 meV (for Sb, donor).", "Measured on SnO2 (P42/mnm): defect level below the conduction band 30 meV (for Sb, donor, Sb on Sn site, approximate).", "Measured on SnO2 (rutile, P42/mnm): defect level below the conduction band 0.034 eV (for Sb, donor, donor density 9.2e15 cm-3)."], "ground_state": {"method": "r²SCAN", "program": "our DFT code", "energy_above_hull_meV_per_atom": 0, "magnetic_order": "none"}, "notes_on_the_results": {"notes": ["Aligned by the mean electrostatic potential, HSE06's valence-band top lies 0.90 eV below r²SCAN's, and its conduction-band bottom 0.15 eV above r²SCAN's, whose gap is 1.80 eV with the supercell's settings. These values leave out spin–orbit coupling, which hardly changes the ground state's gap. Unless it is said below, a deep level stays put while those edges move, so its depth changes by that edge's shift.", "The formation energies and levels are from single points in our DFT code with r²SCAN, at the same k-point, on the structures that VASP relaxed: the perfect cell's and the defect's at a charge of +1. The elements' energies are our DFT code's too, as the chemical potentials are. The structures, the spins, the orbitals that decide which states count, the band masses and the changes in the larger supercell are VASP's. So are r²SCAN's own gap and band edges above.", "With r²SCAN, VASP also relaxed the states that are stable or nearly so in a larger supercell, of 144 atoms whose images lie 13.5 Å apart, and corrected them likewise. That changed their energies by +0.02 eV at +1. The results include those changes, while the structures and any other state's energy are the first cell's. Counting from the valence-band top, the first cell alone gave (+1/0) shallow, about 0.025 eV from the conduction-band bottom by a hydrogen-like model.", "The level (+1/0) is shallow: no deeper state of its electron was found by a search that began in PBEsol, and a hydrogen-like model with a calculated band mass of 0.22 free-electron masses binds it by roughly 0.025 eV.", "At a charge of +1, it has 6 O at 2.01 Å, where Sn had 6 O at 2.06 Å.", "At a charge of −1 each of the search's usual starting structures that settled in PBEsol left the extra electrons in its conduction band, which lies too low, or just below it, in an orbital that reaches far from the defect. In the perfect supercell, the best of nine other k-points puts the lowest empty level 1.65 eV higher than the usual one does. So four distorted starting structures were relaxed again at that k-point, whose total energies can't be set against the usual one's. None gave a settled structure with those electrons localised below the usual k-point's conduction band. A DX centre isn't ruled out.", "O₂ is taken as no richer than at 1000 K and 1 bar, and all else is at 0 K. With the Fermi level less than 2.76 eV above the valence-band top its energy is below zero, so it would form until it had pushed the Fermi level back.", "Only the nearest neighbours are listed, so longer bonds may be left out. HSE06 often makes so wide a gap too narrow, by a few tenths of an eV or, in the widest, by over 2 eV, so levels may lie further from one edge or both than is given, and one just inside the true gap may be missed. The edges' error also passes into the formation energies of charged states, and of those with a shallow or localised carrier."]}, "run_times": {"this_property": ["Our DFT code, r²SCAN single point, 3 runs: from 2 s (6 atoms, 175 k-points) to 45 s (72 atoms, 1 k-point, charged cell) on 4 vCPUs, summing to 60 s.", "Our DFT code, HSE06 single point (6 atoms, 175 k-points): 9 s on 16 vCPUs (AMD EPYC).", "Our DFT code, r²SCAN single point with band energies (6 atoms, 250 k-points, bands at 4 k-points): 5 s on 4 vCPUs (AMD EPYC).", "Our DFT code, r²SCAN DFPT Γ-point phonons, permittivity and Born charges with their ground state (6 atoms, 192 k-points, further k-points of its own for the field's response): 4 s on one H100 GPU.", "pydefect, finite-size charge corrections, 9 runs: 2 to 4 s each on 4 vCPUs (AMD EPYC), summing to 25 s.", "Its runs, timed or not, include those on the perfect crystal, and any on an element, but not those behind its hull of competing phases."]}}